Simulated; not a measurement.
{"formula": "TmTaO4", "space_group": "P2/c", "property": "surface energy and band edges", "of": {"face": "(1 1 -1)", "termination": "O, with 2 O at 0.18 Å beneath it as cut"}, "method": {"name": "r²SCAN on a slab, with HSE06 for the band edges that are marked so", "program": "our DFT code", "known_error": "In our tests on ten faces, ionisation energies were on average 0.4 eV off in HSE06 and 0.8 in r²SCAN, and up to 1.1 and 1.7 too low (MgO), and seven faces' affinities 0.3 and 0.4 eV off on average, and up to 0.9 and 1.2; the surface energy is untested."}, "notes": ["The band edges are the crystal's own, and leave out the face's states in the gap.", "The cut breaks 8.8 Tm–O (2.28 to 2.31 Å) and 4.4 Ta–O (1.97 Å) bonds per nm², for the two new faces together.", "The band edges leave out the 4f levels of Tm, which may really lie in the gap and set the ionisation energy or the affinity.", "The slab is bare and stoichiometric. A learned potential (PET-OMat) chose its cut and starting positions, from which r²SCAN relaxed it, with its middle held. A reconstruction may have been missed.", "The values leave out spin–orbit coupling.", "The remaining notes are on the crystal's structure and ground state.", "Tm is calculated as trivalent, with its 4f electrons held in the core, so their moment and levels are left out. Its PAW file is pslibrary's, regenerated with an added f projector that was set by agreement with VASP.", "Tm's empty 4f level may really lie below the conduction band, and narrow the gap.", "The gap in r²SCAN is usually too narrow, unless a real 4f level lies inside it.", "The ground state's values with spin–orbit coupling are our DFT code's without it, plus the changes that VASP finds in r²SCAN, since our DFT code can't add it with our PAW files that hold 4f electrons in the core."], "structure": {"cell": {"a": 5.058, "b": 5.388, "c": 5.244, "beta": 96.21}, "sites": [["Tm", "2e", 0, 0.2339, 0.25], ["Ta", "2f", 0.5, 0.6988, 0.25], ["O", "4g", 0.2485, 0.0793, 0.5942], ["O", "4g", 0.2647, 0.437, 0.9923]], "relaxed_in": "r²SCAN", "starting_structure": "a calculated one from the Materials Project", "slab": {"atoms": 72, "thickness_A": 18.7, "surface_cell": {"a": 6.88, "b": 7.39, "gamma": 116.5}}}, "values": {"surface_energy_J_per_m2": 1.03, "ionisation_energy_eV": 7.65, "electron_affinity_eV": 3.05, "ionisation_energy_hse06_eV": 8.4, "electron_affinity_hse06_eV": 2.69, "gap_at_face_eV": 4.31, "filled_surface_states_above_valence_top_eV": 0.29, "tensile_surface_stress_averaged_over_directions_N_per_m": 2.8, "outer_atoms_move_out_from_slab_middle_A": {"O": 0.11}}, "ground_state": {"method": "r²SCAN", "program": "our DFT code", "energy_above_hull_meV_per_atom": 0, "magnetic_order_without_4f_moments": "none"}, "run_times": {"this_property": ["The learned potential PET-OMat, first guess at the structure, which DFT may not use (12 atoms): 9 s on 4 vCPUs (Intel Xeon).", "The learned potential PET-OMat, screening and relaxations of candidate slabs, 3 runs (at most 128 atoms): from 1.9 min (1 face) to 5.5 min (12 faces) on 16 vCPUs, summing to 9.6 min.", "Our DFT code, r²SCAN relaxation in a fixed cell (24 atoms, 16 k-points, cell with vacuum, 6 steps): 29 s on 4 vCPUs (AMD EPYC 9R45).", "Our DFT code, r²SCAN relaxation in a fixed cell, 7 runs (cell with vacuum): from 13 s (24 atoms, 12 k-points, 9 steps) to 58 s (72 atoms, 8 k-points, 7 steps) on 16 vCPUs (AMD EPYC), summing to 3.5 min.", "Our DFT code, r²SCAN single point, 10 runs: from 4 s (12 atoms, 80 k-points) to 38 s (36 atoms, 16 k-points, cell with vacuum) on 4 vCPUs, summing to 3.1 min.", "Our DFT code, r²SCAN single point, 6 runs (cell with vacuum): from 13 s (48 atoms, 6 k-points) to 24 s (72 atoms, 8 k-points) on 16 vCPUs (AMD EPYC), summing to 1.8 min.", "Our DFT code, r²SCAN single point with band energies, 4 runs (cell with vacuum): from 22 s (36 atoms, 16 k-points, bands at 38 k-points) to 53 s (72 atoms, 8 k-points, bands at 22 k-points) on 16 vCPUs (AMD EPYC), summing to 2.5 min.", "Our DFT code, r²SCAN single point with band energies, 2 runs (12 atoms, bands at 1 k-point): 8 s (40 k-points) and 8 s (54 k-points) on 4 vCPUs (AMD EPYC).", "Our DFT code, HSE06 single point with band energies (12 atoms, 40 k-points, bands at 4 k-points): 61 s on 16 vCPUs (AMD EPYC).", "Our DFT code, HSE06 single point, 4 runs (cell with vacuum): from 1.8 min (24 atoms, 9 k-points) to 19 min (48 atoms, 6 k-points) on 16 vCPUs (AMD EPYC), summing to 31 min.", "Together these used 13 vCPU-hours.", "These runs were for 4 cuts of its faces together."]}}